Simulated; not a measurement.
{"material": "amorphous Hf₇₃La₂₁Ti₆ oxide", "nominal_atomic_percent": {"Hf": 25.22, "La": 7.25, "O": 65.46, "Ti": 2.07}, "how_its_cells_were_made": "The learned potential PET-MAD-S 1.6 cooled 6 melts of about 100 atoms (starting temperature 4200 to 4500 K) at 93 to 99 K/ps, with its pressure corrected to DFT's, to 45% of their starting temperature, and then to 300 K in a few ps. VASP, in r²SCAN+rVV10 without spin, then relaxed each glass's atoms and volume at 0 K. Springs kept the hot anions from pairing. So fast a quench leaves more disorder than a real glass has, and the composition may really crystallise or unmix.", "cells": 6, "density": {"method": "The volume that VASP's r²SCAN+rVV10 gave after the learned potential's quench.", "known_error": "It was 4% from the measured density (root mean square) in 45 oxide glasses and dense films.", "g_per_cm3": 8.36}, "thermal_conductivity": {"method": "Calculated by the harmonic theory of Allen and Feldman, in r²SCAN+rVV10 without spin, by our plane-wave PAW DFT code. That relaxed each cell's atoms again at its volume, to 0.003 eV/Å, and found its force constants by perturbation theory, at 500 eV and Γ. They were interpolated to 4×4×4 wavevectors, with the long-ranged forces of the Born charges. A mode's diffusivity sums its couplings to the others by the heat flux, and we gave that sum's delta function a Gaussian's standard deviation of 1 to 1.1 meV, which is four spacings of the lower half of the modes. The modes have Bose–Einstein statistics, and the structure is frozen at every temperature. Anharmonicity, the long free paths of sound waves, any electrons' heat and a film's interfaces are left out.", "known_error": "It usually reads low, and it failed its check on films. For about 55 bulk oxide glasses at room temperature, it gave a median 0.8 of the measured value, and 0.65 to 1.1 for eight in ten. About a quarter of those were measured as diffusivities, which we multiplied by our own heat capacities. For 19 oxide and nitride films the median was 0.8 too, but that range was 0.5 to 1.6, and it predicted the changes between one laboratory's films no better than assuming none. In–Zn and In–Ga–Zn oxides read 0.45 to 0.75, and no oxide of Hf or Zr could be checked. Other temperatures are nearly unchecked, and the cold values can be much lower still, as Si₃N₄'s was at 100 K.", "numerical_tests": "In tests on three to fourteen oxide cells each, other k-points, a higher cutoff or HSE06 moved the value at 300 K by under 2%. Twice the atoms moved Al₂O₃'s by 2%, and SiO₂'s by −1 ± 8%. VASP's force constants, with our own sum, agreed within 3% in two cells.", "cautions": ["Some of these results are doubtful; see the notes after them."], "at_300_k_w_per_m_k": 0.787, "its_standard_error_over_the_cells": 0.02, "by_cell_at_300_k_w_per_m_k": {"1": 0.75, "2": 0.838, "3": 0.831, "4": 0.739, "5": 0.792, "6": 0.769}, "thermal_diffusivity_at_300_k_mm2_per_s": 0.325, "by_temperature_w_per_m_k": {"100 K": 0.394, "150 K": 0.54, "200 K": 0.65, "250 K": 0.73, "300 K": 0.787, "400 K": 0.857, "500 K": 0.896, "600 K": 0.919}, "notes_on_the_results": {"cautions": ["In cells 2 and 5, some interpolated modes away from Γ are imaginary, and are left out."]}}, "minimum_thermal_conductivity": {"method": "Cahill and Pohl's formula, for comparison, with the speeds of sound from Voigt's averages of VASP's r²SCAN+rVV10 elastic constants. For those a learned potential proposed how the ions follow a strain.", "known_error": "For about 75 oxides and nitrides, the value at 300 K was a median 1.0 times the measured one, and 0.7 to 1.6 for eight in ten. Such cells' Young's moduli average about a fifth under the measured ones, so the speeds are probably a tenth low.", "longitudinal_and_transverse_speeds_km_per_s": [4.73, 2.44], "at_300_k_w_per_m_k": 0.87, "at_high_temperature_w_per_m_k": 0.96}, "thermodynamics": {"method": "Our harmonic sums over the same r²SCAN+rVV10 modes of our DFT code, at constant volume.", "known_error": "They weren't checked against measurements. They leave out anharmonicity, expansion, the glass transition and the configurational entropy.", "heat_capacity_j_per_g_k": {"100 K": 0.127, "150 K": 0.186, "200 K": 0.231, "250 K": 0.265, "300 K": 0.289, "400 K": 0.32, "500 K": 0.337, "600 K": 0.347}, "vibrational_entropy_at_300_k_j_per_k_and_mole_of_atoms": 21.4, "zero_point_energy_mev_per_atom": 64.5}, "vibrations": {"method": "Our sums over the same harmonic r²SCAN+rVV10 modes and Allen–Feldman diffusivities of our DFT code, with the cells pooled. A participation ratio is 1 where all atoms share a mode's energy equally.", "known_error": "They weren't checked against measurements. In four cells of various glasses, VASP's wavenumbers agreed within about 5 cm⁻¹ (root mean square). So small a cell describes the lowest band poorly, and overstates a localised mode's participation ratio.", "columns": ["per cent of the modes", "their mean diffusivity in mm²/s", "per cent of the conductivity at 300 K", "their mean participation ratio at Γ", "per cent of the infrared intensity at Γ, by the Born charges of every cell"], "by_wavenumber_per_cm": {"0 to 50": [2.4, 0.721, 6.7, 0.2, 0.2], "50 to 100": [9.2, 0.434, 15.7, 0.24, 1.0], "100 to 150": [10.9, 0.365, 15.4, 0.27, 2.0], "150 to 200": [9.4, 0.308, 10.9, 0.33, 4.3], "200 to 250": [8.0, 0.238, 6.9, 0.35, 6.6], "250 to 300": [6.7, 0.262, 6.1, 0.34, 12.3], "300 to 350": [6.8, 0.281, 6.2, 0.33, 14.8], "350 to 400": [7.0, 0.317, 6.8, 0.34, 15.7], "400 to 450": [7.2, 0.313, 6.5, 0.34, 13.0], "450 to 500": [6.8, 0.304, 5.4, 0.31, 8.4], "500 to 550": [6.4, 0.292, 4.5, 0.3, 7.0], "550 to 600": [5.6, 0.29, 3.6, 0.28, 5.2], "600 to 650": [3.9, 0.293, 2.3, 0.27, 3.7], "650 to 700": [3.3, 0.261, 1.5, 0.25, 2.0], "700 to 750": [3.1, 0.206, 1.0, 0.21, 1.7], "750 to 800": [2.3, 0.148, 0.5, 0.13, 1.3], "800 to 850": [0.9, 0.081, 0.1, 0.07, 0.7], "850 to 900": [0.2, 0.02, 0.0, 0.03, 0.2]}}, "dielectric_response": {"method": "Perturbation theory in r²SCAN+rVV10 by our DFT code, on a shifted 2×2×2 mesh, with the ions' part from the harmonic modes at Γ. One soft mode can dominate that part in a cell, so these are medians over every cell.", "known_error": "These weren't themselves checked against measurements. In 356 oxide cells both constants were a median 2% above those of a method in VASP, whose static constant erred by about 25% against measured oxides. That one was 1.6 to 1.8 times too high for five of nine films with much La or Zr, and only 0.4 to 0.6 of the four highest measured constants, those of Nb₂O₅, SrTa₂O₆, LaLuO₃ and a bismuth borate.", "electronic_dielectric_constant": 4.34, "static_dielectric_constant": 21.0, "mean_born_charges_e": {"Hf": 4.91, "La": 4.33, "O": -2.51, "Ti": 4.53}}, "run_times": ["r²SCAN+rVV10 relaxation, perturbation theory with a field and Allen–Feldman sums in our DFT code, 6 runs (96 to 104 atoms): 731 to 1,049 s each on 16 vCPUs (AMD EPYC)."]}